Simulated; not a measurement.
{"formula": "ScAlWO6", "space_group": "P-31c", "property": "Seebeck coefficient against doping and temperature", "of": {"carriers": "holes"}, "method": {"name": "Boltzmann equation at a constant relaxation time, on HSE06's bands with spin–orbit coupling, as our own script fitted them to its levels and r²SCAN's", "program": "The DFT code and BoltzTraP2 26.3.1", "known_error": "In our only tests with gaps over 1 eV in r²SCAN, on three oxides and TiCoSb, whose gaps reach 2.2 eV, it fell short of all 14 measured coefficients, typically by a third. Our checks add no k-points between the lines that a note describes, so a value can occasionally be off by several times what they show, above all where many bands cross near an edge, as in a supercell."}, "notes": ["Each mass is that of one parabolic band with as many holes and the same conductivity or Seebeck coefficient.", "The values without an axis are for grains of all orientations side by side.", "While one sign of carrier conducts, the coefficient depends on how the relaxation time changes with energy, and not on its length. The second set of values has scattering in proportion to the density of states, which in doped crystals missed measurements by more, nearly always falling short, and sometimes had the wrong sign.", "Doping only moves the Fermi level in the static crystal's bands, which is crude at 10²¹ per cm³. Phonon drag and polarons are left out, and whether the crystal can be so doped or so heated isn't calculated.", "The remaining notes are on the crystal's structure and ground state.", "In a wide-gap oxide of Ti, V, Nb, Ta, Mo or W, the gap in r²SCAN is typically 0 to 15% below the measured edge of absorption, by our tests."], "caution": "Some of these results are doubtful; see the notes after them.", "structure": {"cell": {"a": 4.943, "c": 9.129}, "sites": [["Sc", "2b", 0, 0, 0], ["Al", "2c", "1/3", "2/3", 0.25], ["W", "2d", "2/3", "1/3", 0.25], ["O", "12i", 0.0024, 0.3542, 0.1363]], "relaxed_in": "r²SCAN", "starting_structure": "a calculated one from the Alexandria database"}, "values": {"net_doping_per_cm3": [1e+18, 1e+19, 1e+20, 1e+21], "seebeck_coefficient_microvolt_per_K": {"300 K": [727, 529, 331, 146], "600 K": [808, 610, 412, 218], "900 K": [851, 652, 454, 258]}, "seebeck_coefficient_with_scattering_by_density_of_states_microvolt_per_K": {"300 K": [700, 501, 303, 110], "600 K": [766, 567, 369, 174], "900 K": [810, 612, 413, 217]}, "seebeck_coefficient_by_axis_microvolt_per_K": {"a": {"300 K": [761, 563, 366, 180], "600 K": [836, 638, 440, 242], "900 K": [872, 673, 475, 277]}, "c": {"300 K": [717, 518, 321, 133], "600 K": [796, 597, 399, 206], "900 K": [840, 642, 444, 248]}}, "conductivity_over_relaxation_time_1e18_per_ohm_m_s": {"300 K": [0.011, 0.11, 1.1, 10], "600 K": [0.0091, 0.091, 0.9, 8.6], "900 K": [0.0074, 0.074, 0.73, 7.0]}, "conductivity_over_relaxation_time_by_axis_1e18_per_ohm_m_s": {"a": {"300 K": [0.0039, 0.039, 0.39, 4.2], "600 K": [0.0042, 0.042, 0.42, 4.2], "900 K": [0.0038, 0.038, 0.38, 3.7]}, "c": {"300 K": [0.026, 0.26, 2.5, 22], "600 K": [0.019, 0.19, 1.9, 17], "900 K": [0.015, 0.15, 1.4, 14]}}, "fermi_level_below_the_valence_band_top_eV": {"300 K": [-0.17, -0.11, -0.04, 0.03], "600 K": [-0.38, -0.26, -0.14, -0.01], "900 K": [-0.62, -0.44, -0.26, -0.07]}, "conductivity_mass_in_electron_masses": {"300 K": [2.5, 2.5, 2.5, 2.8], "600 K": [3.1, 3.1, 3.1, 3.3], "900 K": [3.8, 3.8, 3.8, 4.0]}, "seebeck_mass_in_electron_masses": {"300 K": [6.1, 6.1, 6.1, 5.9], "600 K": [5.7, 5.7, 5.7, 5.6], "900 K": [5.3, 5.3, 5.3, 5.2]}, "highest_power_factor_over_relaxation_time_1e10_W_per_m_K2_s": {"300 K": 22, "600 K": 41, "900 K": 47}, "doping_at_that_power_factor_per_cm3": {"300 K": 9e+20, "600 K": 1e+21, "900 K": 1e+21}, "seebeck_coefficient_at_that_power_factor_microvolt_per_K": {"300 K": 154, "600 K": 218, "900 K": 258}, "gap_of_these_bands_eV": 4.3}, "ground_state": {"method": "r²SCAN", "program": "dft", "energy_above_hull_meV_per_atom": 44, "magnetic_order": "none"}, "notes_on_the_results": {"notes": ["The bands are r²SCAN's, corrected by a fit to HSE06's own levels at 38 k-points. Near the edges the fit misses a point that is left out of it by about 3 meV, on average.", "The bands have a gap of 4.30 eV, against a gap of 3.23 eV in r²SCAN with spin–orbit coupling.", "Within 0.3 eV of their top, the valence bands have maxima at a point near k = (0.19, 0, 0) (one valley), at Γ (one valley, 0.03 eV lower), at Γ (one valley, 0.06 eV lower), at L (3 valleys, 0.21 eV lower) and further off at other points. Here k is in the reciprocal axes of the conventional cell. Valleys with a barrier of under 15 meV between them count as one. Where two bands cross, the interpolation can make the crossing look like a valley.", "The sums count the calculated bands' states within 1.2 eV of the band edges, with BoltzTraP2's limit on the Fermi function's argument (fd._FD_XMAX) set to 60. For the second set, our script finds the mean squared velocity at each energy in bins of 0.005 meV, on up to eight randomly shifted k-meshes.", "BoltzTraP2 interpolated the bands from 378 k-points that symmetry leaves distinct, and misses further points near the edges by about 2 meV. The crystal's lattice planes lie up to 9.1 Å apart, so each k-point near a band edge was put on a line of 16 across the zone, at right angles to those planes. As a check, the sums were repeated with lines of half as many, and with a Fourier series that is smoother from one line to the next, each time with other random shifts. That changes the given tables of Seebeck coefficients and conductivities by 2% or less, with a coefficient's size taken as at least 86 μV/K and at most 500.", "The highest power factor is sought among the dopings of 10¹⁷ to 10²¹ per cm³ that give the coefficient the carriers' own sign, and leave the Fermi level within 0.5 eV of the gap. At 600 and 900 K it is still rising at one of those limits."]}, "run_times": {"this_property": ["r²SCAN+SOC single point with band energies, 5 runs (18 atoms, 75 k-points): from 12 s (bands at 6 k-points) to 37 s (bands at 64 k-points) on 16 vCPUs (Intel Xeon), summing to 1.9 min.", "Gaussian-process model of a hybrid's correction to the bands, 3 runs: 2 s each on 4 vCPUs (AMD EPYC), summing to 6 s.", "HSE06+SOC single point with band energies, 3 runs (18 atoms, 32 k-points, light settings): from 3.1 min (bands at 9 k-points) to 4.3 min (bands at 12 k-points) on 16 vCPUs (Intel Xeon), summing to 11 min.", "r²SCAN+SOC single point with band energies, 3 runs (18 atoms, 75 k-points): from 57 s (bands at 82 k-points) to 2.2 min (bands at 83 k-points) on 16 vCPUs (Intel Xeon), summing to 4.8 min.", "BoltzTraP2, band interpolation and Boltzmann transport, 3 runs (18 atoms, 16 bands): from 22 s to 25 s (both of those: 378 irreducible k-points) on 4 vCPUs (AMD EPYC), summing to 71 s.", "BoltzTraP2, band interpolation and search for valleys (18 atoms, 16 bands, 137 irreducible k-points): 4 s on 4 vCPUs (AMD EPYC).", "Together these used 4.8 vCPU-hours."]}}